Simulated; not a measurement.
{"formula": "Ba3WO6", "space_group": "Fm-3m", "property": "surface energy and band edges", "of": {"face": "(1 1 1)", "termination": "half a plane of Ba, with Ba at 1.28 Å and 3 O at 1.45 Å beneath it as cut"}, "method": {"name": "r²SCAN on a slab", "program": "dft"}, "notes": ["The cut leaves half of one plane on each side, and a face that ends in a whole plane can have very different values.", "The cut breaks 26.5 Ba–O (2.51 to 3.14 Å) bonds per nm², for the two new faces together.", "The slab is bare and stoichiometric. A learned potential (PET-OMat) chose its cut and starting positions, from which r²SCAN relaxed it, with its middle held.", "The values leave out spin–orbit coupling.", "The remaining notes are on the crystal's structure and ground state.", "A real form can lie above another if it is made at high pressure or temperature. DFT can also misrank two forms, as r²SCAN puts rutile above anatase, and hcp Co above bcc.", "In a wide-gap oxide of Ti, V, Nb, Ta, Mo or W, the gap in r²SCAN is typically 0 to 15% below the measured edge of absorption, by our tests."], "caution": "Some of these results are doubtful; see the notes after them.", "values": {"surface_energy_J_per_m2": null, "ionisation_energy_eV": null, "electron_affinity_eV": null}, "structure": {"cell": {"a": 8.853}, "sites": [["Ba", "4a", 0, 0, 0], ["Ba", "8c", 0.25, 0.25, 0.25], ["W", "4b", 0.5, 0.5, 0.5], ["O", "24e", 0.2831, 0, 0]], "relaxed_in": "r²SCAN", "starting_structure": "a calculated one from the Materials Project", "slab": {"atoms": 60, "thickness_A": 15.3, "surface_cell": {"a": 6.26, "b": 10.84, "gamma": 90.0}}}, "ground_state": {"method": "r²SCAN", "program": "dft", "energy_above_hull_meV_per_atom": 106, "magnetic_order": "none"}, "notes_on_the_results": {"notes": ["More than 3.5 Å below the face, neighbouring atoms move 0.9 Å against each other as the slab relaxes, so it may no longer be a piece of this crystal. So its figures are unreliable, and none is given as a value.", "The remaining notes are on the crystal's structure and ground state.", "The crystal lies 106 meV per atom above another structure of this formula, one built by analogy with a form of Sr₃WO₆, in space group P1."], "on_the_method": {"known_error": "None applies, since it gives no value."}}, "run_times": {"this_property": ["The learned potential PET-OMat, screening and relaxations of candidate slabs, 3 runs (at most 128 atoms): from 3.5 min (1 face) to 14 min (7 faces) on 16 vCPUs (AMD EPYC), summing to 21 min.", "r²SCAN relaxation in a fixed cell, 4 runs (cell with vacuum): from 3.3 min (60 atoms, 4 k-points, 8 steps) to 43 min (120 atoms, 4 k-points, 18 steps) on 16 vCPUs (AMD EPYC), summing to 65 min.", "r²SCAN single point, 4 runs (cell with vacuum): from 40 s (60 atoms, 8 k-points) to 3.0 min (120 atoms, 4 k-points) on 16 vCPUs, summing to 5.9 min.", "r²SCAN single point, 3 runs (20 atoms): from 7 s (54 k-points) to 21 s (36 k-points) on 4 vCPUs, summing to 39 s.", "r²SCAN single point with band energies (120 atoms, 4 k-points, bands at 14 k-points, cell with vacuum): 8.4 min on 16 vCPUs (AMD EPYC).", "r²SCAN single point with band energies, 2 runs (10 atoms, bands at 1 k-point): 3 s (4×4×4 k-mesh) and 3 s (3×3×3 k-mesh) on 4 vCPUs (Intel Xeon).", "HSE06 single point with band energies (10 atoms, 3×3×3 k-mesh, bands at 2 k-points): 43 s on 16 vCPUs (Intel Xeon).", "Together these used 27 vCPU-hours.", "These runs were for 3 cuts of its faces together."]}}